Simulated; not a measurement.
{"formula": "Mg2AgIn", "space_group": "P4/mmm", "property": "relaxed structure and formation energy", "method": {"name": "r²SCAN", "program": "dft", "known_error": "On alloys and other crystals with few anions or none in our tests, it missed measured formation enthalpies by 0.05 eV per atom and volumes by 1.5% on average. Its competing phases and elements may have used any of our builds. Put on one zero, their energies agreed within 0.13 meV per atom in nine of ten, but about one magnetic run in fifty ended in another state."}, "notes": ["The hull is built from a list of measured and predicted phases of these elements, in the same method. Most of those were relaxed by a learned potential and then loosely by DFT, which in a few left the potential's cell as it was.", "In our tests the cohesive energies of 22 transition metals missed by 0.4 eV per atom on average, and a compound carries its elements' errors in proportion.", "The states at the Fermi level are averaged over about 0.1 eV.", "The formation energy is relative to hcp Mg, fcc Ag and tetragonal In."], "values": {"formation_energy_eV_per_atom": -0.14, "energy_above_hull_meV_per_atom": 34, "cohesive_energy_eV_per_atom": 2.31, "band_gap_eV": 0.0, "states_at_fermi_level_per_eV_per_atom": 0.31, "unenhanced_sommerfeld_coefficient_mJ_per_K2_per_mol_of_atoms": 0.73, "density_g_per_cm3": 5.57, "volume_Å3_per_atom": 20.22, "magnetic_order": "none", "dimensions_of_bonding": 3, "is_polar": false, "nearest_neighbours_Å": {"Mg–Ag": 3.0, "Mg–In": 3.0}, "neighbours": {"Mg": "4 Ag at 3.00 Å, 4 In at 3.00 Å and 4 Mg at 3.20 Å [cuboctahedron]", "Ag": "8 Mg at 3.00 Å and 4 In at 3.20 Å [cuboctahedron]", "In": "8 Mg at 3.00 Å and 4 Ag at 3.20 Å [cuboctahedron]"}, "shortest_distances_of_other_pairs_Å": {"Ag–Ag": 3.95, "In–In": 3.95}, "lowest_mixture_of_other_formulas": [{"formula": "MgIn", "space_group": "P4/mmm", "share_of_atoms": 0.5, "formation_energy_eV_per_atom": -0.136, "structure_is_from": "the Materials Project"}, {"formula": "MgAg", "space_group": "Pm-3m", "share_of_atoms": 0.5, "formation_energy_eV_per_atom": -0.212, "structure_is_by_analogy": true}], "energy_above_that_mixture_meV_per_atom": 34}, "structure": {"cell": {"a": 4.522, "c": 3.954}, "sites": [["Mg", "2e", 0, 0.5, 0.5], ["Ag", "1a", 0, 0, 0], ["In", "1c", 0.5, 0.5, 0]], "relaxed_in": "r²SCAN", "before_relaxation": {"source": "a calculated one from the Alexandria database", "space_group": "Cmmm", "cell": {"a": 6.419, "b": 7.822, "c": 3.319}, "sites": [["Mg", "4e", 0.25, 0.25, 0], ["Ag", "2c", 0.5, 0, 0.5], ["In", "2d", 0, 0, 0.5]]}}, "notes_on_the_results": {"notes": ["DFT reaches this structure both by itself and after a learned potential has taken the relaxation's first steps. No distortion of lower symmetry was looked for, except any that an order of spins or orbitals brings, so the crystal may be unstable against one.", "The crystal's relaxation began in space group Cmmm with 4 atoms in the primitive cell, and ended within 0.03 Å of the higher symmetry of space group P4/mmm.", "Another structure of this formula, one from Alexandria in space group P4/mmm too but with its atoms arranged differently, lies 17 meV per atom below the crystal. That structure has a formation energy of −0.157 eV per atom and 20.2 Å³ per atom, and is listed with 4 atoms in its primitive cell. On its own mesh of k-points, that structure's gap is zero in r²SCAN.", "No moments survive from a start with parallel spins."]}, "run_times": {"relaxation_and_ground_state": ["The learned potential PET-MAD, first guess at the structure, which DFT may not use (4 atoms): 8 s on 4 vCPUs (AMD EPYC).", "r²SCAN single point, 4 runs (4 atoms): from 6 s (384 k-points, light settings) to 10 s (384 k-points, spin-polarised, light settings) on 4 vCPUs (Intel Xeon), summing to 30 s.", "r²SCAN relaxation, 6 runs (4 atoms): from 8 s (192 k-points, 7 steps) to 33 s (448 k-points, 14 steps) on 4 vCPUs (Intel Xeon), summing to 1.9 min.", "r²SCAN relaxation (4 atoms, 2,592 k-points, 11 steps): 31 s on 16 vCPUs (Intel Xeon).", "r²SCAN single point with band energies (4 atoms, 504 k-points, bands at 258 k-points): 10 s on 4 vCPUs (Intel Xeon).", "Together these used 19 vCPU-minutes."]}}